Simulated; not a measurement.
{"formula": "Co2Ni8Rh", "space_group": "C2/m", "property": "magnetic moments under pressure", "method": {"name": "r²SCAN, from cells of slightly less and more volume with the shape and atoms relaxed, at 0 K", "program": "dft", "known_error": "In our tests of r²SCAN on three strongly magnetic metals, the net moment's fall with pressure was within 12% of the measured one in two of them, but three times too small in YFe₂, and in 29 crystals whose d ln m/d ln V was 1 or more, another meta-GGA found no magnetic order in half, and typically differed by a factor of two in the rest."}, "notes": ["The remaining notes are on the crystal's structure and ground state.", "r²SCAN puts the magnetic metals Cr, Fe and Co too low in energy beside many of their compounds, so one that has been made can seem unstable, most of all where that element is among its competing phases.", "r²SCAN can give a metal moments that are too large, or that the real one lacks, and can choose the wrong order."], "caution": "The crystal's structure or ground state is in some doubt; see the notes after the results.", "structure": {"cell": {"a": 12.775, "b": 3.493, "c": 5.564, "beta": 104.82}, "sites": [["Co", "4i", 0.2732, 0, 0.3697], ["Ni", "4i", 0.0924, 0, 0.4553], ["Ni", "4i", 0.1841, 0, 0.9098], ["Ni", "4i", 0.3609, 0, 0.8136], ["Ni", "4i", 0.4515, 0, 0.2794], ["Rh", "2a", 0, 0, 0]], "relaxed_in": "r²SCAN", "starting_structure": "a calculated one from the Alexandria database"}, "values": {"log_moment_slope_with_log_volume": 0.6, "hydrostatic_bulk_modulus_GPa": 223}, "ground_state": {"method": "r²SCAN", "program": "dft", "energy_above_hull_meV_per_atom": 11, "magnetic_order": "ferromagnetic"}, "notes_on_the_results": {"notes": ["With 2% less and more volume (steps of 0.02 in ln V), and the shape and atoms relaxed, in the same magnetic order, the pressure changes by +4.68 and −4.24 GPa, which is a bulk modulus of 223 GPa. Each 1% of volume changes a by 0.35%, b by 0.32% and c by 0.33%, and the angles too.", "The integral of the spin density's size, which is 1.15 μB per atom, changes by −1.21% when squeezed and by +1.18% when stretched, so d ln m/d ln V is 0.60. The net moment changes by −0.098 and +0.093 μB per formula unit.", "The remaining notes are on the crystal's structure and ground state.", "The ground state leaves out spin–orbit coupling, which is strong on Rh, and can change or remove the moments, and with them the order and any gap."]}, "run_times": {"this_property": ["r²SCAN relaxation in a fixed cell, 9 runs (11 atoms, 800 k-points, spin-polarised): from 36 s (1 step) to 88 s (4 steps) on 16 vCPUs, summing to 9.2 min."]}}